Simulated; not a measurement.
{"formula": "SrPdF6", "space_group": "R-3", "property": "spin–orbit splittings at the band edges", "method": {"name": "r²SCAN with spin–orbit coupling", "program": "dft", "known_error": "In our tests on 11 semiconductors with no atom heavier than tellurium, r²SCAN's split-off energies were typically 5% under the measured ones (in Carrier and Wei, arXiv:cond-mat/0403409), while its gaps are usually too narrow, and its spin splittings have had only one test against measurement (Sakano et al., arXiv:1205.3005)."}, "notes": ["The bands, and so the gap, were made self-consistent with spin–orbit coupling, with no atom moved.", "The crystal has an inversion, which with time reversal keeps every level twofold, so no band's spins are split.", "Coordinates of k are in the reciprocal axes of the conventional cell.", "The remaining notes are on the crystal's structure and ground state.", "In our tests on compounds of Rh, Ir, Pd, Pt or Au with oxygen or a halogen, the gap in r²SCAN was typically 30 to 50% narrower than HSE06's, which may itself be too wide."], "structure": {"cell": {"a": 7.133, "c": 6.892}, "sites": [["Sr", "3a", 0, 0, 0], ["Pd", "3b", 0, 0, 0.5], ["F", "18f", 0.068, 0.2345, 0.6745]], "relaxed_in": "r²SCAN", "starting_structure": "a guess, made by putting other elements into another crystal's structure, and relaxing or resizing it with learned potentials"}, "values": {"r²SCAN_gap_without_the_coupling_eV": 2.59, "r²SCAN_gap_with_the_coupling_eV": 2.56, "valence_top_at": "near k = (0.97, −0.44, 0.17)", "conduction_bottom_at": "Γ", "valence_spin_splitting_meV": 0, "valence_spin_splitting_coefficient_α_eV_Å": 0, "conduction_spin_splitting_meV": 0, "conduction_spin_splitting_coefficient_α_eV_Å": 0}, "ground_state": {"method": "r²SCAN", "program": "dft", "energy_above_hull_meV_per_atom": 0, "magnetic_order": "none"}, "notes_on_the_results": {"notes": ["Without the coupling, neither edge is a threefold level that lies clear of the other bands, so no split-off energy is given."]}, "run_times": {"this_property": ["r²SCAN+SOC single point with band energies (8 atoms, 100 k-points, with a search for the band edges over many further k-points): 12 s on 16 vCPUs (AMD EPYC)."]}}